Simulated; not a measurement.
{"formula": "Ta2NbIn", "space_group": "P4/mmm", "property": "plasma frequency and Fermi velocity", "method": {"name": "r²SCAN", "program": "The DFT code and BoltzTraP2 26.3.1", "known_error": "In our tests on 28 metals, its plasma frequencies missed the measured ones by 13% in the median and were mostly too high, most of all in the magnets Fe and FeSn, at 1.7 and 2.6 times the measured."}, "notes": ["BoltzTraP2 interpolated the bands from 270 irreducible k-points. The sums over the Fermi surface are at 300 K, without spin–orbit coupling. The plasma frequency is Drude's, unscreened. All electrons are taken to have one mean free path λ, which isn't calculated. Correlations that make electrons heavier are left out."], "values": {"plasma_frequency_eV": 3.67, "rms_fermi_velocity_1e5_m_per_s": 4.64, "resistivity_times_mean_free_path_1e-16_ohm_m2": 18.7, "lowest_plasma_frequency_eV": 3.35, "highest_plasma_frequency_eV": 4.25, "resistivity_times_mean_free_path_along_best_axis_1e-16_ohm_m2": 13.9, "resistivity_times_mean_free_path_along_worst_axis_1e-16_ohm_m2": 22.7}, "structure": {"cell": {"a": 4.495, "c": 3.672}, "sites": [["Ta", "2e", 0, 0.5, 0.5], ["Nb", "1a", 0, 0, 0], ["In", "1c", 0.5, 0.5, 0]], "relaxed_in": "r²SCAN", "starting_structure": "a calculated one from the Alexandria database"}, "ground_state": {"method": "r²SCAN", "program": "dft", "energy_above_hull_meV_per_atom": 72, "magnetic_order": "none"}, "notes_on_the_results": {"notes": ["The plasma frequency is 3.35 eV in the ab plane and 4.25 along c, with a root mean square of 3.67. On their own k-mesh, these sums have 0.45 states per eV and atom at the Fermi level.", "The resistivity times λ is 22.7 × 10⁻¹⁶ Ω m² in the ab plane and 13.9 along c, with a harmonic mean of 18.7."]}, "run_times": {"this_property": ["r²SCAN single point with band energies, 3 runs (4 atoms, 588 k-points): from 7 s (bands at 112 k-points) to 19 s (bands at 270 k-points) on 4 vCPUs (Intel Xeon), summing to 40 s.", "BoltzTraP2, band interpolation and Boltzmann transport, 2 runs (4 atoms, 4 bands): 5 s (112 irreducible k-points) and 5 s (270 irreducible k-points) on 4 vCPUs (AMD EPYC).", "Together these used 3.3 vCPU-minutes."]}}